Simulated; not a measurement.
{"formula": "PdInGa2", "space_group": "Cmcm", "property": "electric field gradients and quadrupole couplings", "method": {"name": "r²SCAN", "program": "our DFT code", "known_error": "In our tests on 74 crystals, 83 quadrupole couplings of various elements lay typically 10% from the measured ones, and within 25% four times in five, though small ones can be far off."}, "notes": ["The gradients are for atoms at rest. Vzz is the tensor's principal value of largest size. A coupling is the size of eQVzz/h, for the isotope's tabulated quadrupole moment Q (Stone, IAEA, INDC(NDS)-0833, 2021).", "Spin–orbit coupling is left out, which can move the gradients at and beside In. In our tests it moved some heavy elements' by next to nothing, and Bi's in Bi₂Se₃ by over half.", "The gradient at Pd is what is left of large parts that cancel. In our repeats of gradients over 0.3 × 10²¹ V/m² that passed our other checks, our DFT code's and VASP's sizes differed by over a quarter at 3 of 36 sites of Pd and 12 of 55 of Pt."], "caution": "Some of these results are doubtful; see the notes after them.", "values": {"sites": {"Pd": {"Vzz_1e21_V_per_m2": -3.13, "asymmetry": 0.62, "isotope": "105Pd", "quadrupole_coupling_size_MHz": 49.9, "highest_NQR_line_MHz": 14.1}, "In": {"Vzz_1e21_V_per_m2": -16.0, "asymmetry": 0.96, "isotope": "115In", "quadrupole_coupling_size_MHz": 299, "highest_NQR_line_MHz": 45.9}, "Ga": {"Vzz_1e21_V_per_m2": -1.33, "asymmetry": 0.13, "Vzz_axis": "at 53° to its shortest bond (to Pd)", "isotope": "69Ga", "quadrupole_coupling_size_MHz": 5.48, "highest_NQR_line_MHz": 2.75}}}, "structure": {"cell": {"a": 3.882, "b": 9.222, "c": 8.08}, "sites": [["Pd", "4c", 0, 0.2118, 0.25], ["In", "4c", 0, 0.9261, 0.25], ["Ga", "8f", 0, 0.359, 0.5398]], "relaxed_in": "r²SCAN", "starting_structure": "a calculated one from the Alexandria database"}, "ground_state": {"method": "r²SCAN", "program": "our DFT code", "energy_above_hull_meV_per_atom": 39, "magnetic_order": "none"}, "notes_on_the_results": {"notes": ["Among the atoms of Ga, Vzz lies along 2 different directions.", "By Löwdin's projections, Ga's p orbital along the axis of Vzz holds 0.72 electrons, and the two across it 0.68 each on average. These counts move charge from anions to cations, so they compare only between sites with like neighbours, and to about 0.03 electron. In our tests an imbalance of under 0.2 electron followed the gradient poorly.", "At Pd and In, a coarser mesh of k-points may change the gradient by up to a quarter, or by 0.04 × 10²¹ V/m² where it is small.", "Where the asymmetry is near 1, Vzz's sign and axis say little."]}, "run_times": {"this_property": ["Our DFT code, r²SCAN single point with electric field gradients, 2 runs (8 atoms): 12 s (1,280 k-points) and 17 s (2,880 k-points) on 16 vCPUs (AMD EPYC).", "Our DFT code, r²SCAN single point (8 atoms, 640 k-points): 30 s on 4 vCPUs (AMD EPYC).", "Together these used 9.7 vCPU-minutes."]}}